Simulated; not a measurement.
{"formula": "Fe2NbSi", "space_group": "Fm-3m", "property": "magnetic ground state among collinear orders", "method": {"name": "r²SCAN", "program": "dft", "known_error": "On metals of V to Ni other than oxides and halides in our tests, it told rightly whether a magnet has a net moment or is an antiferromagnet in 82 of 96, made strong magnets' net moments 14% too large on average, and gave moments to 13 of 22 that have no magnetic order. Its competing phases and elements may have used any of our builds. Put on one zero, their energies agreed within 0.13 meV per atom in nine of ten, but about one magnetic run in fifty ended in another state."}, "notes": ["The moments are spins alone, and a site's is that within a sphere whose radius is about 0.4 of its atom's shortest bond.", "r²SCAN puts the magnetic metals Cr, Fe and Co too low in energy beside many of their compounds, so one that has been made can seem unstable, most of all where that element is among its competing phases.", "Plain r²SCAN's moments in the antiferromagnetic metals that we tested were about right where the measured ones are large, but 1 to 2 μB too high where those are about 2 μB or less. Plain r²SCAN also gives moments, small or large, to many metals that have no magnetic order."], "caution": "Some of these results are doubtful; see the notes after them.", "structure": {"cell": {"a": 5.854}, "sites": [["Fe", "8c", 0.25, 0.25, 0.25], ["Nb", "4a", 0, 0, 0], ["Si", "4b", 0.5, 0.5, 0.5]], "relaxed_in": "r²SCAN", "starting_structure": "a calculated one from the Open Quantum Materials Database"}, "values": {"magnetic_order": "antiferromagnetic", "kind_of_order_is_decided_in_this_method": true, "net_moment_μB_per_formula_unit": 0.0, "site_moments_μB": {"Fe": [1.51, -1.51]}, "list_of_orders": [{"order": "the ground state's order (spins opposed in 1/3 of the Fe–Fe pairs at 2.90 Å)", "energy_meV_per_magnetic_atom": -97}, {"order": "spins opposed in half of the Fe–Fe pairs at 2.90 Å", "energy_meV_per_magnetic_atom": -21}, {"order": "parallel spins (0.7 μB on Fe)", "energy_meV_per_magnetic_atom": 0}, {"order": "spins opposed in 2/3 of the Fe–Fe pairs at 2.90 Å (1.2 μB on Fe)", "energy_meV_per_magnetic_atom": 2.7}, {"order": "spins opposed in all of the Fe–Fe pairs at 2.90 Å (1.0 μB on Fe)", "energy_meV_per_magnetic_atom": 128}]}, "ground_state": {"method": "r²SCAN", "program": "dft", "energy_above_hull_meV_per_atom": 161}, "notes_on_the_results": {"notes": ["By their coarse meshes of k-points, the list's energies can be several meV off.", "Spins are opposed in 1/3 of the Fe–Fe pairs at 2.93 Å and in 2/3 at 4.14 Å. The spins form alternating (100) layers, 2.9 Å apart.", "This is the lowest state found from 13 collinear starts. The list's distances and energies, per Fe, are from rougher runs with fewer k-points, on the structure relaxed from parallel spins. With the two compared states relaxed and with the full k-points, this state lies 118 meV per Fe below parallel spins. The list leaves out further states, from +17.6 up.", "In its magnetic order, a distortion strains the crystal by up to 2.4%, which is averaged out in the structure that is given."]}}